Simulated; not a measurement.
{"formula": "NiPt", "space_group": "P4/mmm", "property": "dilute substitutional solute", "of": {"solute": "Se"}, "method": {"name": "r²SCAN supercell, relaxed in a fixed cell and corrected for its strain", "program": "dft", "known_error": "In pure non-magnetic metals, plain r²SCAN missed 22 measured heats of solution by 0.13 eV on average and up to 0.5, 32 changes of volume by 0.6 Å³ and up to 3.8, with transition metals' the worst, and 18 bindings with a vacancy by 0.07 eV and up to 0.2, and all three heats at saturation were 0.3 to 0.7 eV too high; no compound was checked; no magnet was checked in this functional."}, "notes": ["One atom of Se took the place of one of Pt or Ni in a ferromagnetic supercell of 64 atoms that repeats every 10.5 Å, and the atoms were relaxed in the fixed cell. Each of two unlike sites was calculated.", "No site between the atoms was calculated. Each relaxation kept its starting symmetry, so a lower form with less would have been missed. Zero-point motion and the entropy of vibrations are left out.", "The values leave out spin–orbit coupling.", "The remaining notes are on the crystal's structure and ground state.", "r²SCAN can give a metal moments that are too large, or that the real one lacks, and can choose the wrong order."], "caution": "The crystal's structure or ground state is in some doubt; see the notes after the results.", "values": {"replaces": "Pt", "heat_of_solution_from_its_element_eV": 0.88, "chemical_potential_of_the_replaced_atom_for_that_heat_from_its_element_eV": -0.22, "heat_of_solution_at_saturation_eV": 1.52, "change_of_volume_Å3_per_solute_atom": 2.9}, "structure": {"cell": {"a": 2.71, "c": 3.572}, "sites": [["Ni", "1a", 0, 0, 0], ["Pt", "1d", 0.5, 0.5, 0.5]], "relaxed_in": "r²SCAN", "starting_structure": "a calculated one from the Materials Project"}, "ground_state": {"method": "r²SCAN", "program": "dft", "energy_above_hull_meV_per_atom": 0, "magnetic_order": "ferromagnetic"}, "notes_on_the_results": {"notes": ["Its heat of solution on Pt is 0.88 eV, counted from trigonal Se (space group P3_121). That is for the growth of the host that favours the solute most, with a chemical potential, counted from the element at 0 K, of −0.22 eV for Pt, in equilibrium with solid Ni₃Pt from the Materials Project. It would be 1.16 eV on Ni, in the growth that favours each. So those differences aren't site preferences. In a growth in which the host is poorest in Pt, the Se prefers the site of Pt to that of Ni by 0.39 eV. In a growth in which the host is poorest in Ni, the Se prefers the site of Pt to that of Ni by 0.17 eV. At saturation the heat on Pt is 1.52 eV, with chemical potentials, counted from the elements at 0 K, of −0.65 eV for Se and −0.22 eV for Pt, in equilibrium with solid NiSe from the Materials Project. The higher that is, the less dissolves.", "Relaxing moves the nearest atoms: 8 Ni by 0.02 Å outwards on average; 4 Pt by 0.03 Å outwards on average. By the cell's stress and the host's bulk modulus, each atom of Se would swell the crystal by 2.9 Å³, or 22% of a mean atom's volume. The Se has next to no moment. It changes the crystal's net moment by −1.01 μB.", "The remaining notes are on the crystal's structure and ground state.", "Learned potentials relaxed some other structures of this formula and put them higher, and DFT didn't calculate them, so one may still be lower."]}, "run_times": {"this_property": ["Choice of a supercell: 3 s on 16 vCPUs (Intel Xeon).", "r²SCAN single point, 3 runs (2 atoms, 6,144 k-points, spin-polarised): 10 to 19 s each on 4 vCPUs (AMD EPYC), summing to 46 s.", "r²SCAN single point, 3 runs (64 atoms, 192 k-points, spin-polarised): 6.6 to 9.3 min each on 16 vCPUs (AMD EPYC), summing to 23 min.", "r²SCAN relaxation in a fixed cell, 4 runs (64 atoms, 3×3×3 k-mesh, spin-polarised): from 86 s (4 steps) to 3.5 min (6 steps) on 16 vCPUs (AMD EPYC), summing to 9.3 min.", "Together these used 8.8 vCPU-hours.", "Its runs, timed or not, include those on the perfect crystal, but not any shared ones behind its elements' energies and its competing phases."]}}